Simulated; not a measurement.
{"formula": "CrB2", "space_group": "P6_3/mmc", "property": "orbital make-up of the electronic states", "method": {"name": "r²SCAN, with Löwdin's projections of the states", "program": "our DFT code", "known_error": "In our tests on 61 crystals, our DFT code and VASP agreed within 0.05 eV on a centre and 1 point on a share nine times in ten, but another choice of orbitals often changes a share by 10 to 60% of itself, and typically moves a centre by 0.1 eV, or by 0.3 for an early metal's d and 0.7 for a metal's p."}, "notes": ["Our DFT code projects the states on free atoms' orbitals, made orthogonal by Löwdin's method, and our own script averages over energy, so counts and shares are approximate.", "A shell's centre is the mean energy of the middle 80% of its filled states, over all its element's atoms, and its marks are the means around their 10% and 90% points. Its count includes its share of the bonds, so a formally empty shell has one too.", "Energies are from the Fermi level, and states are counted down to −17 eV. A shell may have gaps between its marks, so its centre is a mean and needn't be a level. Weight in a distant band can pull a mark far out, and the centre too.", "Densities of states are of both spins, and are converged to about 5%, except beside narrow peaks and in dips. Those at the Fermi level are averaged over about 0.1 eV, so beside a steep edge they take in its tail.", "The rest of the states lies in shells that aren't named, such as most elements' outer s, or in no orbital, as between the atoms. Most metals' empty p shells aren't projected on, so their neighbours' counts and shares take in part of that weight.", "The remaining notes are on the crystal's structure and ground state.", "r²SCAN puts the magnetic metals Cr, Fe and Co too low in energy beside many of their compounds, so one that has been made can seem unstable, most of all where that element is among its competing phases."], "caution": "The crystal's structure or ground state is in some doubt; see the notes after the results.", "structure": {"cell": {"a": 2.904, "c": 12.737}, "sites": [["Cr", "4f", "1/3", "2/3", 0.639], ["B", "2b", 0, 0, 0.25], ["B", "2c", "1/3", "2/3", 0.25], ["B", "4f", "1/3", "2/3", 0.025]], "relaxed_in": "r²SCAN", "starting_structure": "a guess, made by putting other elements into another crystal's structure, and relaxing or resizing it with learned potentials"}, "values": {"filled_shells": {"Cr 3d": {"electrons_per_atom": 5.1, "centre_eV": -2.86, "lower_mark_eV": -7.2, "upper_mark_eV": -0.5}, "B 2p": {"electrons_per_atom": 2.5, "centre_eV": -5.61, "lower_mark_eV": -10.7, "upper_mark_eV": -2.4}}, "states_at_the_fermi_level_per_eV_per_atom": 0.29, "mean_states_per_eV_per_atom_in_ranges_from_the_fermi_level": {"−1.5 to 0 eV": 0.32, "−0.3 to 0 eV": 0.43, "0 to 0.3 eV": 0.24, "0 to 1.5 eV": 0.51}, "shares_at_the_fermi_level_percent": {"Cr 3d": 90, "B 2p": 9, "the rest": 1}, "states_at_the_fermi_level_per_eV_per_atom_of_its_element": {"Cr 3d": 0.79, "B 2p": 0.039}}, "ground_state": {"method": "r²SCAN", "program": "our DFT code", "energy_above_hull_meV_per_atom": 11, "magnetic_order": "antiferromagnetic", "kind_of_order_is_decided_in_this_method": false}, "notes_on_the_results": {"notes": ["Within 1.5 eV of the Fermi level the density of states, per eV and atom and averaged over about 0.1 eV, is highest (0.88) at +1.20 eV. Within 1.5 eV of the Fermi level it is lowest (0.18) at −0.95 eV.", "The remaining notes are on the crystal's structure and ground state.", "The crystal lies 11 meV per atom above another structure of this formula, a measured one (COD 1510641) in space group P6/mmm.", "The magnetic order is undecided, since the lowest states are too close to rank with confidence. DFT often gives a metal weak moments that the real one lacks, so this one's may not be real."]}, "run_times": {"this_property": ["Our DFT code, r²SCAN single point with density of states (24 atoms, 252 k-points, 1,794-point k-mesh for the density of states, spin-polarised): 51 s on 16 vCPUs (AMD EPYC)."]}}